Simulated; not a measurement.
{"formula": "Pd6AuZn", "space_group": "C2/m", "property": "Mössbauer parameters", "of": {"nucleus": "197Au"}, "method": {"name": "r²SCAN", "program": "dft", "known_error": "Those of linear gold(I) were 11 to 38% too small, and those of square-planar gold(III) up to 1.9 mm/s off, most of all where the measured one is near zero."}, "notes": ["Spin–orbit coupling is left out, which can move the gradients at and beside Au. In our tests it moved some heavy elements' by next to nothing, and Bi's in Bi₂Se₃ by over half."], "structure": {"cell": {"a": 8.877, "b": 3.881, "c": 7.764, "beta": 115.89}, "sites": [["Pd", "4i", 0.2474, 0, 0.8685], ["Pd", "4i", 0.2495, 0, 0.3786], ["Pd", "4i", 0.4991, 0, 0.2598], ["Au", "2a", 0, 0, 0], ["Zn", "2c", 0, 0, 0.5]], "relaxed_in": "r²SCAN", "starting_structure": "a calculated one from the Alexandria database"}, "values": {"sites": {"Au": {"isomer_shift_mm_per_s": null, "quadrupole_splitting_mm_per_s": -0.17, "Vzz_1e21_V_per_m2": -1.54, "asymmetry": 0.61, "Vzz_axis": "at 41° to its shortest bond (to Pd)"}}}, "ground_state": {"method": "r²SCAN", "program": "dft", "energy_above_hull_meV_per_atom": 2, "magnetic_order": "none"}, "notes_on_the_results": {"notes": ["The parameters are for atoms at rest. Velocities are for the γ ray of 77.3 keV. The splitting has the sign of eQVzz, for the ground level's tabulated quadrupole moment Q of +547 mb (Stone, IAEA, INDC(NDS)-0833, 2021).", "At Au the isomer shift comes out as +1.25 mm/s.", "At Au, a coarser mesh of k-points changes the quadrupole splitting by 0.01 mm/s.", "By Löwdin's projections in the DFT code, Au's d orbitals hold 9.72 electrons, and dxy + dx²−y² − (dxz + dyz)/2 − dz² is 0.00, with z along the axis of Vzz. These counts move charge from anions to cations, so they compare only between sites with like neighbours, and to about 0.03 electron. A positive imbalance makes Vzz more positive, but uneven p orbitals, which aren't counted, often outweigh it.", "The isomer shift is against a source in Pt, from the density at the nucleus by a straight line that is fitted to the measured shifts of 12 sites. It misses those by nearly a fifth of their range, so the shift isn't given as a value."]}, "run_times": {"this_property": ["r²SCAN single point with electric field gradients (8 atoms, 3,630 k-points): 52 s on 16 vCPUs (Intel Xeon).", "r²SCAN single point with electric field gradients on a coarser k-mesh as a check (8 atoms, 1,701 k-points): 2.7 min on 4 vCPUs (Intel Xeon).", "r²SCAN single point (8 atoms, 810 k-points): 23 s on 16 vCPUs (AMD EPYC).", "Together these used 31 vCPU-minutes."]}}